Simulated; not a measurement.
{"formula": "Na3AgF7", "space_group": "Cm", "property": "band gap", "method": {"name": "HSE06, without phonons or spin–orbit coupling", "program": "dft", "known_error": "We have no test on such magnets, and in our tests on 44 magnetic insulators of 3d metals HSE06 missed the measured gap by 0.7 eV on average."}, "notes": ["Whether the gap is direct is judged in the zone of the magnetic cell, which is twice as large as the crystal's primitive cell and folds its bands.", "The remaining notes are on the crystal's structure and ground state.", "r²SCAN can choose the wrong magnetic order, or give one to a crystal that really has none."], "structure": {"cell": {"a": 7.947, "b": 7.407, "c": 6.041, "beta": 122.16}, "sites": [["Na", "2a", 0, 0, 0], ["Na", "4b", 0.0047, 0.2719, 0.5417], ["Ag", "2a", 0.4945, 0, 0.0344], ["F", "2a", 0.3409, 0, 0.233], ["F", "2a", 0.6682, 0, 0.8643], ["F", "2a", 1.0007, 0, 0.6465], ["F", "4b", 0.1387, 0.3028, 0.2743], ["F", "4b", 0.3546, 0.1932, 0.7882]], "relaxed_in": "r²SCAN", "starting_structure": "a calculated one from the Alexandria database"}, "values": {"band_gap_eV": 1.18, "gap_type": "indirect", "least_direct_gap_eV": 1.22, "sizes_of_the_largest_moments_within_atomic_spheres_μB": {"Ag": 0.39, "F": 0.23}}, "ground_state": {"method": "r²SCAN", "program": "dft", "energy_above_hull_meV_per_atom": 36, "band_gap_eV": 0.25, "magnetic_order": "antiferromagnetic"}, "run_times": {"this_property": ["HSE06 single point with band energies, 2 runs (22 atoms, 24 k-points, spin-polarised): 33 s (bands at 5 k-points) and 63 s (bands at 4 k-points) on 16 vCPUs."]}}